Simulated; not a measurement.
{"step": "MoCp(CO)2(NO)* → MoCp(CO)2* + NO*", "covered_by": "O*, 20 in the cell, or 11.4 a nm²", "abbreviations": {"Cp": "cyclopentadienyl, C5H5"}, "face": "Mo(110)", "about": "Part of a network of reactions for the thermal atomic layer deposition of Mo on itself. The slab was cut from the crystal at rev-vdW-DF2's lattice (a = 3.149 Å), and is 6.7 Å thick, with its lowest 50% of atoms held. In rev-vdW-DF2's tests of this slab with Cl, CO and an adatom, a finer k-mesh than the energies' moved an energy of adsorption by up to 0.03 eV (1.5%), a wider cell (where the site was the same) by 0.02 eV (0.8%), and more held layers by 0.02 eV (0.9%), where the percentages are of those energies' mean size. ", "method": "Plane-wave PAW DFT in our DFT code. rev-vdW-DF2 made the structures and vibrations, from starts that learned potentials proposed, and r²SCAN+rVV10, optB88-vdW and RPBE are single points on those structures. optB88-vdW is close kin to rev-vdW-DF2, so their agreement shows little. RPBE has no dispersion, so it binds large fragments too weakly, to the slab and to each other. A star marks what is adsorbed. Energies are electronic, with no zero-point energy unless they say so. PET-MAD ran with D3 dispersion. The slab is Mo100, with its lowest 50 atoms held, in a cell of 1.75 nm² by 25 Å, with a dipole correction. Its k-mesh is 2×2 shifted for structures and 3×3 for energies, which are extrapolated from a Gaussian smearing of 0.2 eV. Each energy had a search for lower electronic states. rev-vdW-DF2's also tested for a magnet, and the other methods have spin only where it found one. In a bond or a structure the slab's atoms are marked (s) and the layer's (l), and z is from the slab's highest atom under the layer alone. Atoms count as bonded within 1.22 times the sum of their covalent radii plus 0.1 Å, and hollows of different stacking aren't told apart. Wavenumbers are with the slab held still, so by the reduced mass the stretch of a bond to one of its atoms is too low, by up to about half where that atom is much the lighter. The layer is held still too, so the stretch of a heavy atom's bond to one of its light atoms can be several times too low. The layer's copies are spectators, and whatever the equation names is added to them. Every structure has that same count, which stay whole on the slab but are arranged anew, and its energy is taken against the layer alone, as its own search arranged it, which needn't be the lowest way. What is added can squeeze the spectators into the rest of a small cell, which can cost more than on a wide face at this coverage. Only a metal atom that is added, bare or in a complex, may bond to spectators, and not if one of its ligands is their like. Any other bond to one counts as another species, and so as another step. Whether such a layer would form, or last at a process's temperature, isn't tested here. Each reactant and product is at its lowest found, in a cell of its own with the whole layer. But MoCp(CO)2(NO)* was sought by landing the free molecule, so a lower form may lie behind a barrier. A path may pass through such a form, and the values still count from the given one.", "the_layer_alone_in_rev-vdW-DF2": {"copies_by_their_bonds": {"O to 3 Mo": 16, "O to 4 Mo": 4}}, "search": "The learned potential PET-MAD began 18 scans and 40 guesses with the bonds half made, tried tops in 64 further arrangements of the spectators, and refined the lowest. DFT tried 3 of its lowest paths, and a lower one may exist. Moves between sites, of the spectators too, are taken to be faster than the step.", "known_errors": ["Against 15 barriers of small molecules on Ru, Rh, Ir and NiAl, derived from measurements (three are those of functionals that match molecular beams, one of them RPBE), the mean absolute error was 0.41 eV (46% of the mean size) in rev-vdW-DF2, 0.50 (55%) in r²SCAN+rVV10, 0.35 (39%) in optB88-vdW and 0.16 (18%) in RPBE. On average rev-vdW-DF2 put the 7 from the gas 0.56 eV (77%) too low, the 5 splittings on the surface 0.29 eV (31%) too low and the 3 recombinations 0.28 eV (22%) too high. In rev-vdW-DF2, 29 differences between them of over 0.2 eV (0.87 on average) were 58% off, and 86% had the right sign. So rev-vdW-DF2 missed our pass mark (0.2 eV and 25%, with differences under 50% off and 85% right in sign). RPBE met it. Trends between faces are barely tested. No measured case had a halogen, a precursor or a large ligand, or was on Mo or a silicide.", "In all 26 whole reactions that were checked against tabulated enthalpies (of metal halides, carbonyls and RuO₄), all four methods put the way from the gaseous precursor to the film too far uphill, by a mean 1.6 to 1.9 eV a molecule (47% to 57% of the mean size). Their spread doesn't show this error, and how it's shared among the steps is unknown.", "That check is of clean faces. Among spectators only two values were checked, water's binding among O on Ru and CO's barrier to burning among O on Rh (with 0.44 of a layer, against the measured 0.5), and the mean absolute error was 0.18 eV (20% of the mean size) in rev-vdW-DF2, 0.33 (37%) in r²SCAN+rVV10, 0.18 (21%) in optB88-vdW and 0.27 (30%) in RPBE. These are too few for a pass.", "A lower arrangement may exist. A fragment that is no step's reactant has seldom had such a start.", "Of 161 random states and tops on covered faces, a search twice as long from another seed found one lower by over 0.1 eV for 29 (18%), by 1.12 eV at most, and only a higher one for 25. It found one for 1 of the 2 that had none.", "In 14 random cases with no spin in the narrower cells, VASP's r²SCAN+rVV10 gave the saddles' heights over their two ends within 0.008 eV of this program's on average (1.0% of their mean size), and 0.04 eV at worst."], "outcome": "The top is a saddle that was converged on DFT's forces, with a negative curvature along its mode. DFT relaxations from its two sides gave the structures before and after it. Those could stop at 0.05 eV/Å, so either may be a shelf and no true minimum.", "top_above_the_reactants_eV": {"covered": {"rev-vdW-DF2": 0.9, "r²SCAN+rVV10": 0.89, "optB88-vdW": 0.87}, "clean": {"rev-vdW-DF2": 0.52, "r²SCAN+rVV10": 0.51, "optB88-vdW": 0.53, "RPBE": 0.55}}, "top_above_the_free_molecule_eV": {"covered": {"rev-vdW-DF2": -2.13, "r²SCAN+rVV10": -2.69, "optB88-vdW": -2.12, "RPBE": 0.66, "range": "3.35 eV, 176% of their mean size (0.57 eV without RPBE)", "signs": "differ, but only by RPBE's"}, "clean": {"rev-vdW-DF2": -5.62, "r²SCAN+rVV10": -6.26, "optB88-vdW": -5.43, "RPBE": -2.95}}, "rise_of_the_top_from_the_clean_face_eV": {"rev-vdW-DF2": 3.49, "r²SCAN+rVV10": 3.57, "optB88-vdW": 3.3, "RPBE": 3.62, "range": "0.32 eV, 9% of their mean size (0.27 eV without RPBE)", "signs": "agree"}, "entrance": "PET-MAD pressed the molecule through the layer onto the slab and lifted it off in several ways, and DFT relaxed only the highest point of the lowest one or two, with the height of its centre held and springs that keep its bonds from stretching far, which can raise it. A point whose layer then moved by over 0.8 Å is passed over, so the easiest way in may be lower. It lay 3.3 Å from the slab, and at -0.59 eV against the free molecule in rev-vdW-DF2. So no clear barrier over the gas was seen, but the potential may hide one further in.", "rates": {"about": "By transition-state theory, at kT/h over the highest in free energy of the top and the two sides, with no tunnelling, diffusion or count of equivalent paths. Where two fragments meet, a constant is per site, and is to be multiplied by both coverages. The adsorbate's atoms vibrate harmonically on a rigid slab, with imaginary modes and those under 50 cm⁻¹ raised to that, which understates the entropy of what is loosely bound. They leave out the layer's own vibrations and the entropy of its arrangements. The products apart have no energy here, so no rise to them is counted.", "°C": [200, 300, 400], "forward": {"rev-vdW-DF2_zero_point_change_to_the_top_eV": -0.01, "rev-vdW-DF2_prefactor_over_the_top_at_300_°C_per_s": "2.3e+13", "log10_rate_constant_per_s": {"rev-vdW-DF2": [3.9, 5.6, 6.8], "r²SCAN+rVV10": [4.0, 5.7, 6.8], "optB88-vdW": [4.1, 5.8, 7.0], "RPBE": [5.4, 6.9, 7.9], "range": [1.5, 1.3, 1.1], "range_without_RPBE": [0.2, 0.2, 0.2]}}, "from_the_gas": {"about": "Of an ideal gas that is trapped at every collision, and then either leaves or takes this step, on 15 sites a nm². It assumes a free way to where the path begins, which may be a ready hole in the layer, so the real chance may be orders of magnitude lower.", "collisions_per_site_and_s_at_10_Pa": [5100.0, 4700.0, 4300.0], "log10_chance_per_collision_if_the_way_in_is_free": {"rev-vdW-DF2": [0.0, 0.0, 0.0], "r²SCAN+rVV10": [0.0, 0.0, 0.0], "optB88-vdW": [0.0, 0.0, 0.0], "RPBE": [-14.7, -13.3, -12.3], "range": [14.7, 13.3, 12.3], "range_without_RPBE": [0.0, 0.0, 0.0]}}}, "in_rev-vdW-DF2": {"apart": {"MoCp(CO)2(NO)*": "Mo to 3 Mo; C to 2 Mo; O to 1 Mo; N to 2 Mo; O to 2 Mo", "MoCp(CO)2*": "Mo to 4 Mo; C to 3 Mo (×2); O to 2 Mo; O to 1 Mo; Mo to a spectator's O"}, "along_the_path": {"before": {"eV_against_the_top_on_the_structures_mesh": -0.93, "parting_Mo1–N16_Å": 2.1, "bonded": "Mo to 3 Mo; N to 2 Mo; O to 2 Mo"}, "top": {"eV_against_the_top_on_the_structures_mesh": 0.0, "parting_Mo1–N16_Å": 2.92, "bonded": "Mo to 4 Mo; N to 4 Mo; O to 2 Mo"}, "after": {"eV_against_the_top_on_the_structures_mesh": -0.02, "parting_Mo1–N16_Å": 3.16, "bonded": "Mo to 4 Mo; N to 4 Mo; O to 2 Mo"}}, "at_the_top": {"bonds_to_the_slab_Å": {"Mo1–Mo(s)": [2.75, 2.89, 3.26, 3.27], "N16–Mo(s)": [2.04, 2.07, 2.15, 2.27], "O17–Mo(s)": [2.13, 2.16]}, "own_bonds_Å": {"Mo1–C2": 2.36, "Mo1–C4": 2.31, "C2–C4": 1.43, "Mo1–C6": 2.35, "C4–C6": 1.43, "Mo1–C8": 2.41, "C6–C8": 1.42, "Mo1–C10": 2.42, "C2–C10": 1.42, "C8–C10": 1.43, "Mo1–C12": 1.98, "C12–O13": 1.16, "Mo1–C14": 1.97, "C14–O15": 1.17, "N16–O17": 1.39}, "bader_charge_e": -1.12, "bader_charges_e": {"Mo1": 1.03, "C2": -0.11, "C4": -0.12, "C6": -0.09, "C8": -0.12, "C10": -0.12, "O13": -1.09, "C14": 0.69, "O15": -1.09, "N16": -0.74, "O17": -0.58}, "work_function_eV": {"the_layer_alone": 6.07, "with_it": 5.45}, "wavenumbers_cm-1": "112i 51 61 62 81 96 104 113 125 153 186 304 320 342 347 364 393 417 433 444 512 517 543 587 592 603 812 821 825 832 852 921 928 941 993 1005 1048 1053 1112 1244 1348 1353 1408 1420 1881 1929 3135 3142 3151 3158 3167", "to_the_nearest_spectators_Å": ["O17–O(l) 2.57", "O15–O(l) 2.70", "N16–O(l) 2.72"], "structure_Å": "Mo1 0.00 0.00 2.30; C2 1.34 0.01 4.24; H3 1.92 0.89 4.51; C4 -0.02 -0.26 4.60; H5 -0.66 0.36 5.21; C6 -0.37 -1.54 4.04; H7 -1.33 -2.04 4.14; C8 0.76 -2.04 3.34; H9 0.81 -3.01 2.85; C10 1.81 -1.08 3.47; H11 2.82 -1.19 3.06; C12 -0.14 1.93 2.69; O13 -0.22 2.98 3.18; C14 -1.96 -0.05 2.47; O15 -3.01 -0.13 2.97; N16 2.44 0.37 0.73; O17 3.46 0.61 1.65; Mo(s) -0.95 -1.11 -0.03; Mo(s) -1.77 1.44 -0.05; Mo(s) 1.76 -1.37 -0.07; Mo(s) 0.85 1.42 -0.07; Mo(s) 4.46 -0.48 0.11; Mo(s) 3.56 2.06 0.05; O(l) 5.96 0.20 1.20; O(l) -4.97 -0.01 1.12; O(l) 1.82 3.01 0.96"}}, "doubts": ["Some of these results are doubtful; see the notes after them."], "notes_on_the_results": {"doubts": ["In rev-vdW-DF2 2 of 4 starts of MoCp(CO)2(NO)* on the clean face didn't stay as they were. The lowest of those became MoCpN(CO)2* + O*, 3.82 eV below the given state, which may be short-lived.", "On PET-MAD 39 of 112 starts of MoCp(CO)2(NO)* on the clean face broke up, so it may split as it lands. Its state is only the lowest that stayed whole."]}, "run_times": ["a search for a fragment's layers with the learned potential PET-MAD (137 atoms): 3,365 s on 16 vCPUs (AMD EPYC).", "anneals by molecular dynamics, and relaxations with a learned potential, and not DFT (120 atoms): 127 s on one shared H100.", "relaxations with a learned potential, and not DFT (120 atoms): 2 s on one shared H100.", "rev-vdW-DF2 relaxation of a slab in our DFT code, 5 runs (120 atoms): 97 to 285 s each on 16 vCPUs (AMD EPYC).", "rev-vdW-DF2 single point on a slab in our DFT code, with a search for lower electronic states, 3 runs (120 atoms): 42 to 709 s each on 16 vCPUs (AMD EPYC).", "a search for a fragment's poses with the learned potential PET-MAD (117 atoms): 1,291 s on 16 vCPUs (AMD EPYC).", "a search for a step's saddles with the learned potential PET-MAD, 2 runs (117 to 137 atoms): 2,084 to 5,259 s each on 16 vCPUs (AMD EPYC, Intel Xeon).", "a search for a fragment's poses among spectators with the learned potential PET-MAD (137 atoms): 1,540 s on 16 vCPUs (Intel Xeon).", "rev-vdW-DF2 search for a saddle and its ends in our DFT code, with the learned potential PET-MAD choosing the steps (137 atoms): 2,888 s on 16 vCPUs (Intel Xeon).", "r²SCAN+rVV10 single point on a slab in our DFT code, with a search for lower electronic states, 2 runs (120 to 137 atoms): 326 to 1,149 s each on 16 vCPUs (AMD EPYC, Intel Xeon).", "optB88-vdW single point on a slab in our DFT code, with a search for lower electronic states, 2 runs (120 to 137 atoms): 104 to 166 s each on 16 vCPUs (AMD EPYC).", "RPBE single point on a slab in our DFT code, with a search for lower electronic states, 2 runs (120 to 137 atoms): 108 to 114 s each on 16 vCPUs (AMD EPYC).", "a run of our DFT code that needed more memory (137 atoms): 755 s on 16 vCPUs (Intel Xeon).", "rev-vdW-DF2 single point on a slab in our DFT code, with a search for lower electronic states (137 atoms): 622 s on 32 vCPUs (Intel Xeon).", "rev-vdW-DF2 force constants of an adsorbate by finite differences in our DFT code, 3 runs (137 atoms): 1,524 to 2,657 s each on 16 vCPUs (AMD EPYC, Intel Xeon)."]}